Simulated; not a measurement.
{"series": "Wet etching by water, with no further water molecules: MH₂ with two M′H₃ groups, one of which leaves", "what_changes": "the elements M and M′", "about": "These values are gathered from the members' own records, and the series may have further members that aren't given here. A pair of members is compared in the methods that have both. The methods disagree on it if two put it in opposite orders, each by more than any stated margin, and it's otherwise too close to tell if one is within that margin. Signs are counted likewise. A percentage is null where the mean size is within the margin. Agreement between methods doesn't show that they're right.", "quantities": [{"quantity": "the free-energy barrier at 25 °C, in kJ/mol, as the largest rise from the separate reactants, their complex or an intermediate", "methods_and_checks": ["Each cluster is a free molecule, whose name gives the bond that breaks after a dash, or as atoms 1 and 2 of its SMILES, and one step's rate isn't a film's etch rate. The functionals' values are def2-TZVPD single points by PySCF 2.15.1, in SMD water unless another continuum is named, on B3LYP-D4's structures, which a learned potential proposed, and with B3LYP-D4's vibrations. Any CCSD(T) is Psi4 1.11's DLPNO, with MP2's correction to the basis limit and ωB97M-V's solvation. The separate reactants are the cluster alone, and the etchant with its waters, each at 1 mol/L but for water, which is pure. Every method's barrier is along the path whose top is the lowest found by ωB97M-V, though it may start from a minimum beside that path, and every method's highest free energy is on that same path, which needn't be the lowest by the other methods. These calculations missed their check against measurements. ωB97M-V's barriers are 13 kJ/mol (17%) off on average for molecules in water, and order 49 of 53 clearly different pairs rightly, but its differences are about as far off as the measured ones are large. Against films' etch rates it's 27 kJ/mol (30%) off for Si, Ge and their compounds, and 44 (54%) too low for metals' oxides. It orders only 24 of 35 clear pairs of films rightly, and wrongly makes nitride faster than silica in dilute HF, and Ge slower than Si in H₂O₂."], "members": [{"member": "SiH₂(SiH₃)–SiH₃", "note": "Direct.", "ωB97M-V": 176.2, "PBE0-D3(BJ)": 176.7, "r²SCAN-D4": 175.7, "LC-ωPBE-D3(BJ)": 193.2, "CCSD(T)": 189.3, "ωB97M-V in C-PCM": 179.3}, {"member": "SiH₂(GeH₃)–GeH₃", "note": "Direct.", "ωB97M-V": 161.1, "PBE0-D3(BJ)": 163.7, "r²SCAN-D4": 160.3, "LC-ωPBE-D3(BJ)": 180.4, "CCSD(T)": 171.9, "ωB97M-V in C-PCM": 163.3}, {"member": "GeH₂(SiH₃)–SiH₃", "note": "Direct.", "ωB97M-V": 214.6, "PBE0-D3(BJ)": 209.9, "r²SCAN-D4": 210.3, "LC-ωPBE-D3(BJ)": 232.1, "CCSD(T)": 230.1, "ωB97M-V in C-PCM": 219.3}, {"member": "GeH₂(GeH₃)–GeH₃", "note": "Direct.", "ωB97M-V": 197.8, "PBE0-D3(BJ)": 195.7, "r²SCAN-D4": 192.9, "LC-ωPBE-D3(BJ)": 218.2, "CCSD(T)": 211.8, "ωB97M-V in C-PCM": 201.8}], "agreement": {"margin": 4.0, "all methods": {"on_each_member's_sign": {"agree": 4, "disagree": 0}, "on_each_pair's_order": {"agree": 6, "disagree": 0}}, "PBE0-D3(BJ) against ωB97M-V": {"on_each_member's_sign": {"agree": 4, "disagree": 0}, "on_each_pair's_order": {"agree": 6, "disagree": 0}, "mean_difference": -0.925, "mean_absolute_difference_as_percent_of_the_mean_size": 1.3, "mean_absolute_difference_in_changes_between_members_as_percent_of_their_mean_size": 13.5}, "r²SCAN-D4 against ωB97M-V": {"on_each_member's_sign": {"agree": 4, "disagree": 0}, "on_each_pair's_order": {"agree": 6, "disagree": 0}, "mean_difference": -2.62, "mean_absolute_difference_as_percent_of_the_mean_size": 1.4, "mean_absolute_difference_in_changes_between_members_as_percent_of_their_mean_size": 9.2}, "LC-ωPBE-D3(BJ) against ωB97M-V": {"on_each_member's_sign": {"agree": 4, "disagree": 0}, "on_each_pair's_order": {"agree": 6, "disagree": 0}, "mean_difference": 18.5, "mean_absolute_difference_as_percent_of_the_mean_size": 9.9, "mean_absolute_difference_in_changes_between_members_as_percent_of_their_mean_size": 6.6}, "CCSD(T) against ωB97M-V": {"on_each_member's_sign": {"agree": 4, "disagree": 0}, "on_each_pair's_order": {"agree": 6, "disagree": 0}, "mean_difference": 13.4, "mean_absolute_difference_as_percent_of_the_mean_size": 7.1, "mean_absolute_difference_in_changes_between_members_as_percent_of_their_mean_size": 8.2}, "ωB97M-V in C-PCM against ωB97M-V": {"on_each_member's_sign": {"agree": 4, "disagree": 0}, "on_each_pair's_order": {"agree": 6, "disagree": 0}, "mean_difference": 3.5, "mean_absolute_difference_as_percent_of_the_mean_size": 1.9, "mean_absolute_difference_in_changes_between_members_as_percent_of_their_mean_size": 4.6}}}, {"quantity": "the path's highest free energy above the separate reactants at 25 °C, in kJ/mol", "methods_and_checks": ["Each cluster is a free molecule, whose name gives the bond that breaks after a dash, or as atoms 1 and 2 of its SMILES, and one step's rate isn't a film's etch rate. The functionals' values are def2-TZVPD single points by PySCF 2.15.1, in SMD water unless another continuum is named, on B3LYP-D4's structures, which a learned potential proposed, and with B3LYP-D4's vibrations. Any CCSD(T) is Psi4 1.11's DLPNO, with MP2's correction to the basis limit and ωB97M-V's solvation. The separate reactants are the cluster alone, and the etchant with its waters, each at 1 mol/L but for water, which is pure. Every method's barrier is along the path whose top is the lowest found by ωB97M-V, though it may start from a minimum beside that path, and every method's highest free energy is on that same path, which needn't be the lowest by the other methods. These calculations missed their check against measurements. ωB97M-V's barriers are 13 kJ/mol (17%) off on average for molecules in water, and order 49 of 53 clearly different pairs rightly, but its differences are about as far off as the measured ones are large. Against films' etch rates it's 27 kJ/mol (30%) off for Si, Ge and their compounds, and 44 (54%) too low for metals' oxides. It orders only 24 of 35 clear pairs of films rightly, and wrongly makes nitride faster than silica in dilute HF, and Ge slower than Si in H₂O₂."], "members": [{"member": "SiH₂(SiH₃)–SiH₃", "ωB97M-V": 176.2, "PBE0-D3(BJ)": 176.7, "r²SCAN-D4": 175.7, "LC-ωPBE-D3(BJ)": 193.2, "CCSD(T)": 189.3, "ωB97M-V in C-PCM": 179.3}, {"member": "SiH₂(GeH₃)–GeH₃", "ωB97M-V": 161.1, "PBE0-D3(BJ)": 163.7, "r²SCAN-D4": 160.3, "LC-ωPBE-D3(BJ)": 180.4, "CCSD(T)": 171.9, "ωB97M-V in C-PCM": 163.3}, {"member": "GeH₂(SiH₃)–SiH₃", "ωB97M-V": 214.6, "PBE0-D3(BJ)": 209.9, "r²SCAN-D4": 210.3, "LC-ωPBE-D3(BJ)": 232.1, "CCSD(T)": 230.1, "ωB97M-V in C-PCM": 219.3}, {"member": "GeH₂(GeH₃)–GeH₃", "ωB97M-V": 197.8, "PBE0-D3(BJ)": 195.7, "r²SCAN-D4": 192.9, "LC-ωPBE-D3(BJ)": 218.2, "CCSD(T)": 211.8, "ωB97M-V in C-PCM": 201.8}], "agreement": {"margin": 4.0, "all methods": {"on_each_member's_sign": {"agree": 4, "disagree": 0}, "on_each_pair's_order": {"agree": 6, "disagree": 0}}, "PBE0-D3(BJ) against ωB97M-V": {"on_each_member's_sign": {"agree": 4, "disagree": 0}, "on_each_pair's_order": {"agree": 6, "disagree": 0}, "mean_difference": -0.925, "mean_absolute_difference_as_percent_of_the_mean_size": 1.3, "mean_absolute_difference_in_changes_between_members_as_percent_of_their_mean_size": 13.5}, "r²SCAN-D4 against ωB97M-V": {"on_each_member's_sign": {"agree": 4, "disagree": 0}, "on_each_pair's_order": {"agree": 6, "disagree": 0}, "mean_difference": -2.62, "mean_absolute_difference_as_percent_of_the_mean_size": 1.4, "mean_absolute_difference_in_changes_between_members_as_percent_of_their_mean_size": 9.2}, "LC-ωPBE-D3(BJ) against ωB97M-V": {"on_each_member's_sign": {"agree": 4, "disagree": 0}, "on_each_pair's_order": {"agree": 6, "disagree": 0}, "mean_difference": 18.5, "mean_absolute_difference_as_percent_of_the_mean_size": 9.9, "mean_absolute_difference_in_changes_between_members_as_percent_of_their_mean_size": 6.6}, "CCSD(T) against ωB97M-V": {"on_each_member's_sign": {"agree": 4, "disagree": 0}, "on_each_pair's_order": {"agree": 6, "disagree": 0}, "mean_difference": 13.4, "mean_absolute_difference_as_percent_of_the_mean_size": 7.1, "mean_absolute_difference_in_changes_between_members_as_percent_of_their_mean_size": 8.2}, "ωB97M-V in C-PCM against ωB97M-V": {"on_each_member's_sign": {"agree": 4, "disagree": 0}, "on_each_pair's_order": {"agree": 6, "disagree": 0}, "mean_difference": 3.5, "mean_absolute_difference_as_percent_of_the_mean_size": 1.9, "mean_absolute_difference_in_changes_between_members_as_percent_of_their_mean_size": 4.6}}}, {"quantity": "the free energy of the whole reaction with the neutral reagent, between separate molecules with no explicit water at 25 °C, in kJ/mol", "methods_and_checks": ["Each cluster is a free molecule, whose name gives the bond that breaks after a dash, or as atoms 1 and 2 of its SMILES, and one step's rate isn't a film's etch rate. The functionals' values are def2-TZVPD single points by PySCF 2.15.1, in SMD water unless another continuum is named, on B3LYP-D4's structures, which a learned potential proposed, and with B3LYP-D4's vibrations. Any CCSD(T) is Psi4 1.11's DLPNO, with MP2's correction to the basis limit and ωB97M-V's solvation. The separate reactants are the cluster alone, and the etchant with its waters, each at 1 mol/L but for water, which is pure.", "Against eight measured equilibria, ωB97M-V's net reactions are 28 kJ/mol (109%) too favourable for the four in which HF replaces a borate's OH, and 6 (47%) off on average for the rest."], "members": [{"member": "SiH₂(SiH₃)–SiH₃", "ωB97M-V": -72.9, "PBE0-D3(BJ)": -51.1, "r²SCAN-D4": -63.9, "LC-ωPBE-D3(BJ)": -58.8, "CCSD(T)": -66.5, "ωB97M-V in C-PCM": -77.0}, {"member": "SiH₂(GeH₃)–GeH₃", "ωB97M-V": -59.7, "PBE0-D3(BJ)": -43.1, "r²SCAN-D4": -55.2, "LC-ωPBE-D3(BJ)": -50.8, "CCSD(T)": -54.7, "ωB97M-V in C-PCM": -63.8}, {"member": "GeH₂(SiH₃)–SiH₃", "ωB97M-V": -3.8, "PBE0-D3(BJ)": 12.1, "r²SCAN-D4": 2.0, "LC-ωPBE-D3(BJ)": 5.4, "CCSD(T)": 4.0, "ωB97M-V in C-PCM": -3.7}, {"member": "GeH₂(GeH₃)–GeH₃", "ωB97M-V": 8.3, "PBE0-D3(BJ)": 20.3, "r²SCAN-D4": 10.3, "LC-ωPBE-D3(BJ)": 12.8, "CCSD(T)": 15.0, "ωB97M-V in C-PCM": 9.5}], "agreement": {"margin": 4.0, "all methods": {"on_each_member's_sign": {"agree": 3, "disagree": 0, "too_close_to_tell": 1}, "on_each_pair's_order": {"agree": 6, "disagree": 0}}, "PBE0-D3(BJ) against ωB97M-V": {"on_each_member's_sign": {"agree": 3, "disagree": 0, "too_close_to_tell": 1}, "on_each_pair's_order": {"agree": 6, "disagree": 0}, "mean_difference": 16.6, "mean_absolute_difference_as_percent_of_the_mean_size": 45.8, "mean_absolute_difference_in_changes_between_members_as_percent_of_their_mean_size": 10.1}, "r²SCAN-D4 against ωB97M-V": {"on_each_member's_sign": {"agree": 3, "disagree": 0, "too_close_to_tell": 1}, "on_each_pair's_order": {"agree": 6, "disagree": 0}, "mean_difference": 5.33, "mean_absolute_difference_as_percent_of_the_mean_size": 14.7, "mean_absolute_difference_in_changes_between_members_as_percent_of_their_mean_size": 7.4}, "LC-ωPBE-D3(BJ) against ωB97M-V": {"on_each_member's_sign": {"agree": 3, "disagree": 0, "too_close_to_tell": 1}, "on_each_pair's_order": {"agree": 6, "disagree": 0}, "mean_difference": 9.18, "mean_absolute_difference_as_percent_of_the_mean_size": 25.4, "mean_absolute_difference_in_changes_between_members_as_percent_of_their_mean_size": 9.7}, "CCSD(T) against ωB97M-V": {"on_each_member's_sign": {"agree": 3, "disagree": 0, "too_close_to_tell": 1}, "on_each_pair's_order": {"agree": 6, "disagree": 0}, "mean_difference": 6.48, "mean_absolute_difference_as_percent_of_the_mean_size": 17.9, "mean_absolute_difference_in_changes_between_members_as_percent_of_their_mean_size": 2.9}, "ωB97M-V in C-PCM against ωB97M-V": {"on_each_member's_sign": {"agree": 3, "disagree": 0, "too_close_to_tell": 1}, "on_each_pair's_order": {"agree": 6, "disagree": 0}, "mean_difference": -1.72, "mean_absolute_difference_as_percent_of_the_mean_size": 6.6, "mean_absolute_difference_in_changes_between_members_as_percent_of_their_mean_size": 6.7}}}]}